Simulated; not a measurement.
{"formula": "La3Si2", "space_group": "P4/mbm", "property": "plasma frequency and Fermi velocity", "method": {"name": "r²SCAN", "program": "The DFT code and BoltzTraP2 26.3.1", "known_error": "In our tests on 28 metals, its plasma frequencies missed the measured ones by 13% in the median and were mostly too high, most of all in the magnets Fe and FeSn, at 1.7 and 2.6 times the measured."}, "notes": ["BoltzTraP2 interpolated the bands from 504 irreducible k-points. The sums over the Fermi surface are at 300 K, without spin–orbit coupling. The plasma frequency is Drude's, unscreened. All electrons are taken to have one mean free path λ, which isn't calculated. Correlations that make electrons heavier are left out.", "These are the figures of the magnetic order that is given, and can change much with that order."], "caution": "The crystal's structure or ground state is in some doubt; see the notes after the results.", "values": {"plasma_frequency_eV": 2.04, "rms_fermi_velocity_1e5_m_per_s": 2.41, "resistivity_times_mean_free_path_1e-16_ohm_m2": 31.0, "lowest_plasma_frequency_eV": 2.04, "highest_plasma_frequency_eV": 2.06, "resistivity_times_mean_free_path_along_best_axis_1e-16_ohm_m2": 31.0, "resistivity_times_mean_free_path_along_worst_axis_1e-16_ohm_m2": 31.2, "spin_polarisation_of_current_percent": -2}, "structure": {"cell": {"a": 7.954, "c": 4.47}, "sites": [["La", "2a", 0, 0, 0], ["La", "4h", 0.1763, 0.6763, 0.5], ["Si", "4g", 0.3914, 0.8914, 0]], "relaxed_in": "r²SCAN", "starting_structure": "a calculated one from the Materials Project"}, "ground_state": {"method": "r²SCAN", "program": "dft", "energy_above_hull_meV_per_atom": 12, "magnetic_order": "ferromagnetic", "kind_of_order_is_decided_in_this_method": false}, "notes_on_the_results": {"notes": ["The plasma frequency is 2.04 eV in the ab plane and 2.06 along c, with a root mean square of 2.04.", "The resistivity times λ is 31.0 × 10⁻¹⁶ Ω m² in the ab plane and 31.2 along c, with a harmonic mean of 31.0.", "The mean plasma frequency is 1.43 eV for the majority spin and 1.46 eV for the minority spin, which add in squares. In these sums the two spins have 0.53 and 0.25 states per eV and atom, with root-mean-square velocities of 2.04 and 3.04 × 10⁵ m/s. With one relaxation time, the current's spin polarisation is 2%, in favour of the minority spin.", "The remaining notes are on the crystal's structure and ground state.", "The magnetic order is undecided, since the lowest states are too close to rank with confidence. DFT often gives a metal weak moments that the real one lacks, so this one's may not be real."]}, "run_times": {"this_property": ["r²SCAN single point with band energies, 7 runs (10 atoms, 350 k-points, spin-polarised): from 23 s (bands at 40 k-points) to 93 s (bands at 504 k-points) on 16 vCPUs, summing to 6.3 min.", "BoltzTraP2, band interpolation and Boltzmann transport, 4 runs (10 atoms, 20 bands): from 4 s (40 irreducible k-points) to 6 s (504 irreducible k-points) on 4 vCPUs (Intel Xeon), summing to 18 s.", "Together these used 1.7 vCPU-hours."]}}